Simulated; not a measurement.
{"formula": "Mg2In8Sn", "space_group": "P4/mmm", "property": "orbital make-up of the electronic states", "method": {"name": "r²SCAN, with Löwdin's projections of the states", "program": "our DFT code", "known_error": "In our tests on 61 crystals, our DFT code and VASP agreed within 0.05 eV on a centre and 1 point on a share nine times in ten, but another choice of orbitals often changes a share by 10 to 60% of itself, and typically moves a centre by 0.1 eV, or by 0.3 for an early metal's d and 0.7 for a metal's p."}, "notes": ["Our DFT code projects the states on free atoms' orbitals, made orthogonal by Löwdin's method, and our own script averages over energy, so counts and shares are approximate.", "A shell's centre is the mean energy of the middle 80% of its filled states, over all its element's atoms, and its marks are the means around their 10% and 90% points. Its count includes its share of the bonds, so a formally empty shell has one too.", "Energies are from the Fermi level, and states are counted down to −17 eV. A shell may have gaps between its marks, so its centre is a mean and needn't be a level. Weight in a distant band can pull a mark far out, and the centre too.", "Densities of states are of both spins, and are converged to about 5%, except beside narrow peaks and in dips. Those at the Fermi level are averaged over about 0.1 eV, so beside a steep edge they take in its tail.", "The rest of the states lies in shells that aren't named, such as most elements' outer s, or in no orbital, as between the atoms. Most metals' empty p shells aren't projected on, so their neighbours' counts and shares take in part of that weight.", "These states are calculated without spin–orbit coupling, which would split In 5p and Sn 5p."], "structure": {"cell": {"a": 4.577, "c": 13.537}, "sites": [["Mg", "2g", 0, 0, 0.3323], ["In", "2e", 0, 0.5, 0.5], ["In", "2h", 0.5, 0.5, 0.3271], ["In", "4i", 0, 0.5, 0.1591], ["Sn", "1a", 0, 0, 0]], "relaxed_in": "r²SCAN", "starting_structure": "a calculated one from the Alexandria database"}, "values": {"filled_shells": {"In 5s": {"electrons_per_atom": 1.3, "centre_eV": -4.96, "lower_mark_eV": -8.7, "upper_mark_eV": -1.1}, "In 5p": {"electrons_per_atom": 2.0, "centre_eV": -3.46, "lower_mark_eV": -7.8, "upper_mark_eV": -0.6}, "Sn 5s": {"electrons_per_atom": 1.5, "centre_eV": -6.72, "lower_mark_eV": -9.4, "upper_mark_eV": -1.7}, "Sn 5p": {"electrons_per_atom": 2.4, "centre_eV": -3.08, "lower_mark_eV": -6.9, "upper_mark_eV": -0.6}}, "states_at_the_fermi_level_per_eV_per_atom": 0.42, "mean_states_per_eV_per_atom_in_ranges_from_the_fermi_level": {"−1.5 to 0 eV": 0.41, "−0.3 to 0 eV": 0.39, "0 to 0.3 eV": 0.42, "0 to 1.5 eV": 0.45}, "shares_at_the_fermi_level_percent": {"In 5p": 53, "In 5s": 24, "Sn 5p": 9, "Sn 5s": 2, "the rest": 11}, "states_at_the_fermi_level_per_eV_per_atom_of_its_element": {"In 5s": 0.14, "In 5p": 0.31, "Sn 5s": 0.099, "Sn 5p": 0.42}}, "ground_state": {"method": "r²SCAN", "program": "our DFT code", "energy_above_hull_meV_per_atom": 60, "magnetic_order": "none"}, "notes_on_the_results": {"notes": ["Within 1.5 eV of the Fermi level the density of states, per eV and atom and averaged over about 0.1 eV, is highest (0.49) at +1.15 eV. Within 1.5 eV of the Fermi level it is lowest (0.38) at −1.15 eV."]}, "run_times": {"this_property": ["Our DFT code, r²SCAN single point with density of states (11 atoms, 192 k-points, 980-point k-mesh for the density of states): 14 s on 16 vCPUs (AMD EPYC)."]}}